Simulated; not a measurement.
{"formula": "ZnAlON", "space_group": "Pca2_1", "property": "relaxed structure and formation energy", "method": {"name": "r²SCAN", "program": "dft", "known_error": "On compounds other than oxides and halides in our tests, it missed measured formation enthalpies by 0.06 eV per atom and volumes by 1.6% on average. Its competing phases and elements may have used any of our builds. Put on one zero, their energies agreed within 0.13 meV per atom in nine of ten, but about one magnetic run in fifty ended in another state."}, "notes": ["A learned potential took the relaxation's first steps, and DFT finished it. No distortion of lower symmetry was looked for, except any that an order of spins or orbitals brings, so the crystal may be unstable against one.", "The hull is built from a list of measured and predicted phases of these elements, in the same method. Most of those were relaxed by a learned potential and then loosely by DFT, which in a few left the potential's cell as it was.", "The formation energy is relative to hcp Zn, fcc Al, O₂ molecules and N₂ molecules.", "The gap in r²SCAN is typically 20 to 30% too narrow, by our tests."], "values": {"formation_energy_eV_per_atom": -1.63, "energy_above_hull_meV_per_atom": 65, "cohesive_energy_eV_per_atom": 4.8, "band_gap_eV": 1.84, "gap_is_direct": false, "least_direct_gap_eV": 1.86, "density_g_per_cm3": 4.23, "volume_Å3_per_atom": 12.01, "magnetic_order": "none", "dimensions_of_bonding": 3, "is_polar": true, "nearest_neighbours_Å": {"Al–N": 1.79, "Al–O": 1.82, "Zn–N": 1.94}, "neighbours": {"Zn": "3 N (1 at 1.94, 1 at 1.96 and 1 at 1.97 Å) and 2 Zn at 2.71 Å [ZnN₃ trigonal plane]", "Al": "1 N at 1.79 Å and 3 O at 1.82 Å [AlNO₃ tetrahedron, angles 100 to 116°]", "O": "3 Al at 1.82 Å", "N": "1 Al at 1.79 Å and 3 Zn (1 at 1.94, 1 at 1.96 and 1 at 1.97 Å)"}, "shortest_distances_of_other_pairs_Å": {"Al–Al": 3.13, "Zn–Al": 3.23}, "lowest_mixture_of_other_formulas": [{"formula": "ZnAl2O4", "space_group": "Fd-3m", "share_of_atoms": 0.438, "formation_energy_eV_per_atom": -2.897, "structure_is_from": "the Materials Project"}, {"formula": "Zn3N2", "space_group": "Ia-3", "share_of_atoms": 0.312, "formation_energy_eV_per_atom": -0.029, "structure_is_from": "the Materials Project"}, {"formula": "AlN", "space_group": "P6_3mc", "share_of_atoms": 0.25, "formation_energy_eV_per_atom": -1.631, "structure_is_from": "the Materials Project"}], "energy_above_that_mixture_meV_per_atom": 54}, "structure": {"cell": {"a": 5.38, "b": 7.073, "c": 5.049}, "sites": [["Zn", "4a", 0.1588, 0.0651, 0], ["Al", "4a", 0.0774, 0.6168, 0.1065], ["O", "4a", 0.1296, 0.5533, 0.7621], ["N", "4a", 0.0265, 0.1465, 0.6612]], "relaxed_in": "r²SCAN", "before_relaxation": {"source": "a calculated one from the Open Quantum Materials Database", "space_group": "Pca2_1", "cell": {"a": 5.406, "b": 7.099, "c": 5.066}, "sites": [["Zn", "4a", 0.1602, 0.065, 0], ["Al", "4a", 0.0773, 0.6166, 0.1065], ["O", "4a", 0.1303, 0.5527, 0.7622], ["N", "4a", 0.0251, 0.1469, 0.6615]]}}, "notes_on_the_results": {"notes": ["Through its 3 N, Zn shares corners with 6 Zn (Zn–N–Zn 88 to 109°) and 3 Al. Through its 3 O and 1 N, Al shares corners with 3 Zn and 6 Al (Al–O–Al 119 to 121°).", "The crystal lies 65 meV per atom above another structure of this formula, one from OQMD in space group Pmc2_1. That structure has a formation energy of −1.695 eV per atom and 11.0 Å³ per atom, and is listed with 8 atoms in its primitive cell. On its own mesh of k-points, that structure's gap is 2.5 eV in r²SCAN.", "No moments survive from a start with parallel spins.", "The band gap is indirect, from a point near k = (0.07, 0.03, 0.02) to Γ. At their nearest, the two edges' k-points lie 0.08 Å⁻¹ apart. The least direct gap lies at a point near k = (0.02, 0.01, 0). Here k is in the reciprocal axes of the conventional cell."]}, "run_times": {"relaxation_and_ground_state": ["The learned potential PET-MAD, first guess at the structure, which DFT may not use (16 atoms): 15 s on 4 vCPUs (AMD EPYC).", "r²SCAN single point, 2 runs (16 atoms): 19 s (54 k-points, spin-polarised) and 23 s (200 k-points) on 4 vCPUs (AMD EPYC).", "r²SCAN relaxation (16 atoms, 54 k-points, 5 steps): 16 s on 4 vCPUs (AMD EPYC).", "r²SCAN single point with band energies (16 atoms, 54 k-points, bands at 90 k-points): 11 s on 16 vCPUs (AMD EPYC).", "r²SCAN single point with band energies, 2 runs (16 atoms, 54 k-points): 15 s (bands at 33 k-points) and 20 s (bands at 17 k-points) on 4 vCPUs (AMD EPYC).", "Together these used 10 vCPU-minutes."]}}